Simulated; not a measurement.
{"formula": "Pd4AuTe", "space_group": "Cmmm", "property": "Mössbauer parameters", "of": {"nucleus": "197Au"}, "method": {"name": "r²SCAN", "program": "dft", "known_error": "Those of linear gold(I) were 11 to 38% too small, and those of square-planar gold(III) up to 1.9 mm/s off, most of all where the measured one is near zero."}, "notes": ["Spin–orbit coupling is left out, which can move the gradients at and beside Au and Te. In our tests it moved some heavy elements' by next to nothing, and Bi's in Bi₂Se₃ by over half."], "structure": {"cell": {"a": 4.827, "b": 8.595, "c": 4.816}, "sites": [["Pd", "4i", 0, 0.3353, 0], ["Pd", "4j", 0, 0.163, 0.5], ["Au", "2a", 0, 0, 0], ["Te", "2c", 0.5, 0, 0.5]], "relaxed_in": "r²SCAN", "starting_structure": "a calculated one from the Alexandria database"}, "values": {"sites": {"Au": {"isomer_shift_mm_per_s": null, "quadrupole_splitting_mm_per_s": -1.15, "Vzz_1e21_V_per_m2": -10.8, "asymmetry": 0.14, "Vzz_axis": "along b (towards a neighbouring Pd)"}}}, "ground_state": {"method": "r²SCAN", "program": "dft", "energy_above_hull_meV_per_atom": 51, "magnetic_order": "none"}, "notes_on_the_results": {"notes": ["The parameters are for atoms at rest. Velocities are for the γ ray of 77.3 keV. The splitting has the sign of eQVzz, for the ground level's tabulated quadrupole moment Q of +547 mb (Stone, IAEA, INDC(NDS)-0833, 2021).", "At Au the isomer shift comes out as +0.62 mm/s.", "By Löwdin's projections in the DFT code, Au's d orbitals hold 9.75 electrons, and dxy + dx²−y² − (dxz + dyz)/2 − dz² is 0.00, with z along the axis of Vzz. These counts move charge from anions to cations, so they compare only between sites with like neighbours, and to about 0.03 electron. A positive imbalance makes Vzz more positive, but uneven p orbitals, which aren't counted, often outweigh it.", "The isomer shift is against a source in Pt, from the density at the nucleus by a straight line that is fitted to the measured shifts of 12 sites. It misses those by nearly a fifth of their range, so the shift isn't given as a value.", "The remaining notes are on the crystal's structure and ground state.", "The crystal's relaxation began in space group C2/m with 6 atoms in the primitive cell, and ended within 0.03 Å of the higher symmetry of space group Cmmm."]}, "run_times": {"this_property": ["r²SCAN single point with electric field gradients (6 atoms, 3,888 k-points): 63 s on 16 vCPUs (Intel Xeon).", "r²SCAN single point with electric field gradients on a coarser k-mesh as a check (6 atoms, 1,890 k-points): 59 s on 4 vCPUs (Intel Xeon).", "r²SCAN single point (6 atoms, 800 k-points): 32 s on 4 vCPUs (AMD EPYC).", "Together these used 23 vCPU-minutes."]}}